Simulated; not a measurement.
{"formula": "C13H14N6O6", "space_group": "P-1", "property": "effective masses", "method": {"name": "r²SCAN+rVV10 without spin–orbit coupling or phonons, as the bare bands' conductivity masses, averaged over each edge's carriers at 300 K", "program": "The DFT code and BoltzTraP2 26.3.1"}, "notes": ["A carrier's mass is the harmonic mean over directions.", "The distance to the next band is the least at one k-point, among the states within 0.1 eV of the edge.", "A density-of-states mass gives the effective density of states at 300 K, and can lie under the conductivity mass where a band isn't parabolic.", "Values are capped at 50 mₑ. A heavier mass is only rough, and the interpolation's noise can make it far too light.", "Coordinates of k are in the reciprocal axes of the conventional cell.", "The remaining notes are on the crystal's structure and ground state.", "In a crystal of molecules, the gap in r²SCAN+rVV10 was typically 35 to 45% narrower than by G₀W₀ in our tests."], "structure": {"cell": {"a": 7.24, "b": 7.844, "c": 13.664, "alpha": 79.85, "beta": 77.64, "gamma": 67.02}, "sites": [["C", "2i", 0.005, 0.2579, 0.4032], ["C", "2i", 0.0614, 0.2565, 0.6916], ["C", "2i", 0.0801, 0.7173, 0.2217], ["C", "2i", 0.0785, 0.9901, 0.7772], ["C", "2i", 0.0916, 0.4075, 0.6258], ["C", "2i", 0.1861, 0.3885, 0.2566], ["C", "2i", 0.1969, 0.1624, 0.9833], ["C", "2i", 0.2888, 0.2445, 0.8909], ["C", "2i", 0.3358, 0.9672, 0.6211], ["C", "2i", 0.3444, 0.521, 0.1013], ["C", "2i", 0.4178, 0.6667, 0.3507], ["C", "2i", 0.4425, 0.1727, 0.8126], ["C", "2i", 0.4473, 0.3303, 0.7465], ["H", "2i", 0.0237, 0.2537, 0.4806], ["H", "2i", 0.1, 0.5297, 0.9103], ["H", "2i", 0.1135, 0.1331, 0.3706], ["H", "2i", 0.1282, 0.8416, 0.7975], ["H", "2i", 0.1508, 0.7282, 0.5968], ["H", "2i", 0.1953, 0.9397, 0.0654], ["H", "2i", 0.2617, 0.5404, 0.0396], ["H", "2i", 0.2903, 0.9848, 0.5477], ["H", "2i", 0.3398, 0.4943, 0.4545], ["H", "2i", 0.3894, 0.8204, 0.6492], ["H", "2i", 0.4143, 0.6249, 0.0886], ["H", "2i", 0.4591, 0.3815, 0.1061], ["H", "2i", 0.456, 0.0213, 0.6147], ["H", "2i", 0.463, 0.971, 0.196], ["O", "2i", 0.0548, 0.2614, 0.0404], ["O", "2i", 0.2213, 0.3937, 0.5493], ["O", "2i", 0.2737, 0.9809, 0.9986], ["O", "2i", 0.2914, 0.2321, 0.2338], ["O", "2i", 0.3033, 0.8077, 0.3888], ["O", "2i", 0.4341, 0.4952, 0.39], ["N", "2i", 0.0397, 0.4198, 0.3435], ["N", "2i", 0.0707, 0.8824, 0.1683], ["N", "2i", 0.1626, 0.0663, 0.693], ["N", "2i", 0.2051, 0.5445, 0.1963], ["N", "2i", 0.2138, 0.4326, 0.8681], ["N", "2i", 0.3073, 0.4884, 0.7817]], "relaxed_in": "r²SCAN+rVV10", "starting_structure": "a measured one from the Crystallography Open Database"}, "values": {"electron_mass_mₑ": 22, "electron_masses_by_direction_mₑ": {"at 5° from [1−10]": 13, "at 10° from [110]": 17, "normal to the ab plane": "over 50"}, "electron_density_of_states_mass_mₑ": 12, "effective_density_of_conduction_states_at_300_K_per_cm3": 1.1e+21, "conduction_bottom_at": "near k = (0.17, 0.3, 0)", "distance_to_the_next_conduction_band_eV": 0.08, "hole_mass_mₑ": 14, "hole_masses_by_direction_mₑ": {"at 9° from b": 6.7, "at 30° from the normal to the bc plane": 22, "at 13° from [1−11]": "over 50"}, "hole_density_of_states_mass_mₑ": 9.2, "effective_density_of_valence_states_at_300_K_per_cm3": 7.1e+20, "valence_top_at": "zone-boundary point k = (0, 0.5, 0.5)", "distance_to_the_next_valence_band_eV": 0.0}, "ground_state": {"method": "r²SCAN+rVV10", "program": "dft", "energy_above_hull_meV_per_atom": 183, "magnetic_order": "none"}, "notes_on_the_results": {"notes": ["Electrons, whose edge lies at a point near k = (0.17, 0.3, 0): 12.9 mₑ at 5° from [1−10], 16.6 at 10° from [110] and 690 normal to the ab plane, with a harmonic mean of 21.6. Their density-of-states mass, with all bands and valleys, is 12.2 mₑ. At the edge's own wavevector, the next band lies 0.27 eV higher. Among the states within 0.1 eV of the edge, that vertical distance falls to about 0.08 eV.", "Holes, whose edge lies at the zone-boundary point k = (0, 0.5, 0.5): 6.74 mₑ at 9° from b, 21.9 at 30° from the normal to the bc plane and 56 at 13° from [1−11], with a harmonic mean of 14.2. Their density-of-states mass, with all bands and valleys, is 9.25 mₑ. At the edge's own wavevector, the next band lies 0.04 eV lower. Among the states within 0.1 eV of the edge, that vertical distance falls to zero."], "on_the_method": {"known_error": "We have no test on crystals of molecules or on bands as narrow as its electrons' and holes', whose masses depend strongly on the functional, and whose real carriers often hop as small polarons."}}, "run_times": {"this_property": ["r²SCAN+rVV10 single point with band energies, 5 runs (78 atoms, 18 k-points): from 13 s (bands at 1 k-point) to 2.8 min (bands at 320 k-points) on 16 vCPUs (Intel Xeon), summing to 7.5 min.", "BoltzTraP2, band interpolation and Boltzmann transport (78 atoms, 6 bands, 217 irreducible k-points): 3 s on 4 vCPUs (AMD EPYC).", "Together these used 2.0 vCPU-hours."]}}